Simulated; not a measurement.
{"formula": "MgHfZr6", "space_group": "P4/mmm", "property": "orbital make-up of the electronic states", "method": {"name": "r²SCAN, with Löwdin's projections of the states", "program": "our DFT code", "known_error": "In our tests on 61 crystals, our DFT code and VASP agreed within 0.05 eV on a centre and 1 point on a share nine times in ten, but another choice of orbitals often changes a share by 10 to 60% of itself, and typically moves a centre by 0.1 eV, or by 0.3 for an early metal's d and 0.7 for a metal's p."}, "notes": ["Our DFT code projects the states on free atoms' orbitals, made orthogonal by Löwdin's method, and our own script averages over energy, so counts and shares are approximate.", "A shell's centre is the mean energy of the middle 80% of its filled states, over all its element's atoms, and its marks are the means around their 10% and 90% points. Its count includes its share of the bonds, so a formally empty shell has one too.", "Energies are from the Fermi level, and states are counted down to −17 eV. A shell may have gaps between its marks, so its centre is a mean and needn't be a level. Weight in a distant band can pull a mark far out, and the centre too.", "Densities of states are of both spins, and are converged to about 5%, except beside narrow peaks and in dips. Those at the Fermi level are averaged over about 0.1 eV, so beside a steep edge they take in its tail.", "The rest of the states lies in shells that aren't named, such as most elements' outer s, or in no orbital, as between the atoms. Most metals' empty p shells aren't projected on, so their neighbours' counts and shares take in part of that weight.", "These states are calculated without spin–orbit coupling, which would split Hf 5d."], "values": {"filled_shells": {"Hf 5d": {"electrons_per_atom": 2.9, "centre_eV": -1.5, "lower_mark_eV": -2.7, "upper_mark_eV": -0.4}, "Zr 4d": {"electrons_per_atom": 3.2, "centre_eV": -1.35, "lower_mark_eV": -2.8, "upper_mark_eV": -0.3}}, "states_at_the_fermi_level_per_eV_per_atom": 1.24, "mean_states_per_eV_per_atom_in_ranges_from_the_fermi_level": {"−1.5 to 0 eV": 1.19, "−0.3 to 0 eV": 1.05, "0 to 0.3 eV": 1.29, "0 to 1.5 eV": 1.16}, "shares_at_the_fermi_level_percent": {"Zr 4d": 75, "Hf 5d": 9, "the rest": 17}, "states_at_the_fermi_level_per_eV_per_atom_of_its_element": {"Hf 5d": 0.87, "Zr 4d": 1.24}}, "structure": {"cell": {"a": 4.508, "c": 9.013}, "sites": [["Mg", "1a", 0, 0, 0], ["Hf", "1b", 0, 0, 0.5], ["Zr", "1c", 0.5, 0.5, 0], ["Zr", "1d", 0.5, 0.5, 0.5], ["Zr", "4i", 0, 0.5, 0.2518]], "relaxed_in": "r²SCAN", "starting_structure": "a calculated one from the Alexandria database"}, "ground_state": {"method": "r²SCAN", "program": "our DFT code", "energy_above_hull_meV_per_atom": 67, "magnetic_order": "none"}, "notes_on_the_results": {"notes": ["Within 1.5 eV of the Fermi level the density of states, per eV and atom and averaged over about 0.1 eV, is highest (1.41) at +0.70 eV. Within 1.5 eV of the Fermi level it is lowest (0.93) at +0.50 eV."]}, "run_times": {"this_property": ["Our DFT code, r²SCAN single point with density of states (8 atoms, 256 k-points, 1,800-point k-mesh for the density of states): 9 s on 16 vCPUs (AMD EPYC)."]}}